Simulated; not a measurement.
{"formula": "Ag2HgSnTe2Se2", "space_group": "Fmm2", "property": "phonon spectrum", "method": {"name": "harmonic phonons by finite displacements in r²SCAN+rVV10", "program": "Our DFT code for the forces and phonopy 4.13 for the interpolation, with our own scripts for the force constants and sums", "known_error": "In our tests of r²SCAN, 11 of 136 crystals with a measured structure had an imaginary mode, and in 7 crystals whose lowest mode was at 20i to 73i cm⁻¹, VASP's lay within 9 cm⁻¹ of it."}, "notes": ["The electrons are smeared by 0.15 eV, which weakens any anomaly that comes from the Fermi surface.", "The zone's boundary is listed only where a wave doubles the cell.", "The k-points can move a metal's low modes far: in our tests a denser mesh raised one by half in one metal, and made a large imaginary one real in another.", "A negative frequency is an imaginary one.", "Wavevectors q are in the reciprocal axes of the conventional cell.", "The values leave out spin–orbit coupling.", "The remaining notes are on the crystal's structure and ground state.", "r²SCAN+rVV10 puts Cu's and Ag's filled d levels too high, so such a compound's gap is typically 0.6 to 1.1 eV too narrow, and can close."], "caution": "Some of these results are doubtful; see the notes after them.", "values": {"has_imaginary_modes": null, "highest_frequency_cm-1": 216, "optical_frequencies_at_gamma_cm-1": [-4, 20, 26, 36, 49, 50, 96, 97, 105, 128, 131, 132, 132, 145, 148, 154, 160, 170, 180, 206, 209], "frequencies_at_zone_boundary_cm-1": {"q = (0, 0, 1)": [7, 12, 19, 23, 27, 30, 42, 46, 71, 80, 103, 103, 129, 132, 133, 139, 145, 146, 156, 161, 166, 183, 208, 214], "q = (0, 1, 0)": [14, 21, 22, 22, 26, 35, 41, 46, 86, 88, 91, 99, 126, 128, 133, 134, 144, 150, 159, 160, 168, 182, 207, 212], "q = (1, 0, 0)": [15, 20, 21, 22, 27, 31, 34, 46, 81, 89, 96, 99, 127, 127, 128, 133, 150, 150, 160, 162, 166, 183, 205, 214], "q = (1/2, 1/2, 1/2)": [21, 23, 26, 28, 31, 41, 48, 50, 77, 80, 97, 98, 124, 132, 133, 136, 141, 150, 152, 167, 167, 188, 203, 215]}, "dispersion_cm-1": {"(ζ, 0, 0)": {"ζ = 0": [-4, 0, 0, 0, 20, 27, 36, 49, 50, 96, 97, 105, 128, 131, 132, 132, 145, 148, 154, 160, 170, 180, 206, 209], "ζ = 1/12*": [-7, 5, 7, 12, 20, 27, 36, 49, 50, 96, 97, 105, 128, 131, 131, 132, 145, 148, 154, 160, 170, 181, 206, 209], "ζ = 1/4*": [4, 15, 20, 21, 27, 30, 34, 48, 50, 96, 98, 103, 128, 131, 132, 132, 143, 150, 156, 161, 170, 181, 205, 211], "ζ = 1/2*": [16, 21, 22, 27, 31, 36, 43, 43, 59, 95, 98, 100, 129, 131, 131, 131, 142, 152, 159, 162, 169, 183, 204, 213], "ζ = 3/4*": [14, 20, 23, 27, 31, 35, 37, 43, 73, 92, 97, 99, 128, 129, 129, 133, 146, 152, 160, 162, 167, 183, 205, 213], "ζ = 1": [15, 20, 21, 22, 27, 31, 34, 46, 81, 89, 96, 99, 127, 127, 128, 133, 150, 150, 160, 162, 166, 183, 205, 214]}, "(0, ζ, 0)": {"ζ = 0": [-4, 0, 0, 0, 20, 27, 36, 49, 50, 96, 97, 105, 128, 131, 132, 132, 145, 148, 154, 160, 170, 180, 206, 209], "ζ = 1/4*": [6, 9, 14, 23, 27, 28, 39, 48, 50, 93, 95, 106, 128, 128, 133, 133, 145, 145, 152, 162, 169, 183, 206, 209], "ζ = 1/2*": [11, 17, 24, 27, 27, 42, 45, 49, 54, 90, 92, 107, 125, 127, 134, 137, 140, 145, 153, 166, 167, 185, 206, 210], "ζ = 3/4*": [14, 20, 25, 25, 27, 38, 41, 47, 74, 88, 92, 104, 125, 127, 134, 135, 141, 148, 156, 163, 168, 183, 207, 211], "ζ = 1": [14, 21, 22, 22, 26, 35, 41, 46, 86, 88, 91, 99, 126, 128, 133, 134, 144, 150, 159, 160, 168, 182, 207, 212]}, "(0, 0, ζ)": {"ζ = 0": [-4, 0, 0, 0, 20, 27, 36, 49, 50, 96, 97, 105, 128, 131, 132, 132, 145, 148, 154, 160, 170, 180, 206, 209], "ζ = 1/6*": [-5, 6, 7, 14, 20, 26, 36, 49, 49, 96, 97, 104, 128, 131, 132, 132, 145, 148, 154, 160, 170, 181, 206, 209], "ζ = 1/4": [2, 9, 11, 19, 21, 25, 37, 48, 49, 97, 98, 104, 128, 132, 132, 132, 147, 148, 155, 160, 169, 181, 206, 212], "ζ = 1/2*": [6, 15, 17, 19, 24, 31, 44, 46, 48, 97, 99, 100, 128, 132, 132, 135, 145, 147, 156, 161, 168, 182, 207, 211], "ζ = 3/4*": [11, 12, 18, 21, 26, 30, 43, 47, 60, 88, 102, 102, 129, 132, 133, 138, 146, 146, 156, 161, 166, 183, 208, 213], "ζ = 1": [7, 12, 19, 23, 27, 30, 42, 46, 71, 80, 103, 103, 129, 132, 133, 139, 145, 146, 156, 161, 166, 183, 208, 214]}}, "density_of_states": {"bin_width_cm-1": 20, "percent_of_modes": [6, 18, 10, 2, 11, 2, 17, 12, 8, 4, 8], "percent_imaginary": "<0.1"}, "mean_frequency_cm-1": null, "zero_point_energy_meV_per_atom": null, "vibrational_entropy_J_per_K_mol_atoms": null, "isochoric_heat_capacity_J_per_K_mol_atoms": null}, "structure": {"cell": {"a": 8.687, "b": 8.952, "c": 12.519}, "sites": [["Ag", "8b", 0.25, 0.25, 0], ["Hg", "4a", 0, 0, 0.2336], ["Sn", "4a", 0, 0, 0.7296], ["Te", "8c", 0, 0.2447, 0.8641], ["Se", "8d", 0.2409, 0, 0.6086]], "relaxed_in": "r²SCAN+rVV10", "starting_structure": "a calculated one from the Open Quantum Materials Database"}, "ground_state": {"method": "r²SCAN+rVV10", "program": "our DFT code", "energy_above_hull_meV_per_atom": 47, "magnetic_order": "none"}, "notes_on_the_results": {"notes": ["The force constants are from frozen waves at 5 distinct wavevectors, on a superlattice that is at least 12 Å across. The softest waves were calculated again with more k-points. One more wave was calculated, where the interpolation was imaginary.", "It isn't settled whether any mode is imaginary. The lowest calculated mode is 4i cm⁻¹ at Γ. That mode's stiffness is within the calculation's noise of zero. It has 44% of its kinetic energy on Hg, 28% on Ag and 18% on Te, and moves the atoms mostly along a. Hg moves furthest.", "The sums over the modes don't count as values, since they need every mode to be real, which is in doubt. With every imaginary mode taken as a real one of the same size, the sums over the zone give a mean frequency of 104 cm⁻¹, a zero-point energy of 19.4 meV per atom, and at 298 K an entropy of 49.1 and a heat capacity of 24.3 J/(K·mol of atoms). The lowest gap in the spectrum runs from 107 to 124 cm⁻¹.", "It's calculated as a metal, without LO–TO splitting, so if the real crystal has a gap, the top of each band of modes may be too low.", "The dispersion's lines are in the reciprocal axes of the conventional cell, and run from Γ up to the wave that doubles the primitive cell. A point with * is interpolated, which is least sure for the lowest branches, and can make a real mode imaginary. A mode with * that lies below the lowest calculated one may be the interpolation's own error. Here the interpolation may well make the lowest modes too soft."]}, "run_times": {"this_property": ["Our DFT code, r²SCAN+rVV10 single point, 108 runs: from 25 s (8 atoms, 480 k-points) to 9.9 min (64 atoms, 60 k-points) on 16 vCPUs (AMD EPYC), summing to 3.4 h.", "phonopy, phonon spectrum and thermal properties from given force constants (8 atoms): 2 s on 4 vCPUs (AMD EPYC).", "phonopy, phonon density of states from given force constants (8 atoms): 3 s on 4 vCPUs (Intel Xeon).", "phonopy, phonon dispersion from given force constants (8 atoms): 3 s on 4 vCPUs (Intel Xeon).", "Together these used 55 vCPU-hours."]}}